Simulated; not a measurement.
{"material": "amorphous Ta₀.₈Mg₀.₂O₂.₂ on SiGe₃", "family": "amorphous insulators on silicon, germanium and other cubic channels", "design": {"channel": "SiGe3", "host": "Ta", "guest": "Mg", "share": 0.2, "nitrogen": 0}, "what": "one periodic stack of amorphous Ta₀.₈Mg₀.₂O₂.₂ and SiGe₃(001), with two interfaces", "formula": "Mg8Ta32Ge64O104Si24", "method": "A stack is periodic, with two abrupt interfaces on SiGe₃(001), and has no native oxide, interlayer, hydrogen or fixed charge. The insulator has just enough extra anions to take the electrons of the faces' cut bonds. The channel is an unstrained, ordered cell of eight atoms, and not a random alloy. The insulator was melted and quenched between the faces by the learned potential PET-MAD, with every mass set to 25 u, under restraints that keep the channel whole, its back bonds free of anions, the anions apart and the film unpolarised. Then r²SCAN relaxed it for up to about eight steps at one k-point, with the channel's inner planes held, and lined up the two sides by the potentials at their atoms. The insulator's edges are medians over 6 cells of the glass alone, which PET-MAD quenched and r²SCAN relaxed. They are from PBE0 with 1/ε∞ of exact exchange, in one snapshot of PET-MAD's zero-point and 300 K vibrations. The channel's edges are HSE06's at r²SCAN's lattice, with the valence edge raised as spin–orbit coupling raises r²SCAN's. The code is our DFT code, but for the channel's lattice and spin–orbit shift and the glass's ε∞, which are VASP's.", "check_against_measurements": {"summary": "This method failed its check, against internal photoemission from one group on 12 channels and photoemission from seven groups on silicon. Between channels, a change in the insulator's conduction edge over the channel's valence edge was 0.68 eV off (root mean square), where 0.5 was allowed and predicting no change gives 0.70. A change of insulator was 0.69 eV off for electrons, against 0.64, and 0.87 for holes, against 0.92. Without silica, both were about twice as far off as predicting no change. Against internal photoemission, the conduction edges of insulators other than silica lay 0.5 eV too low on silicon, on average, and 0.5 eV too high on germanium. Barriers for holes were 0.7 eV too high on average, and Al₂O₃'s and HfO₂'s on silicon 0.9 to 2.3 eV too high. Nine of the alloy channels weren't compared, SiGe among them. The channel's gap, which the barrier for electrons subtracts, is unchecked, as are the density, the permittivity and the bonds.", "properties": {}}, "caveats": ["The potential feels no long-range field, and it sets where the ions near the interface end up, and so the interface's dipole. Melting eight pairs again in r²SCAN moved their mean barriers by up to 0.7 eV, and the standard errors leave that out.", "A stack has a gap if r²SCAN gives it over 0.3 eV at its one k-point. The others are averaged in, and the mean is unsound if they are the majority.", "By our own rule, a cell is partly crystallised if its cations' strongest Bragg peak is over half a perfect crystal's. Glassy ones have 0.15 to 0.4 of it, and some lie between.", "The hybrid's gaps of these glasses can miss those of real films by about 2 eV either way. Silica's is 9.9 eV against a measured 8.9 (Afanas'ev and Stesmans, 2000)."], "this_stack": {"electron_barrier_ev": 0.976, "hole_barrier_ev": 4.117, "r2scan_gap_at_one_k_point_ev": 0.751}, "mean_of_all_stacks": {"electron_barrier_ev": 1.416, "hole_barrier_ev": 3.678, "percent_with_a_gap": 90.0}, "partly_crystallised": false, "strongest_bragg_peak_of_the_cations": 0.219, "mean_atom_of_the_channel_faces": {"bonds_to_insulator_anions": 2.062, "bonds_to_insulator_cations": 0.0, "bonds_along_the_face": 0.0, "share_with_under_four_bonds": 0.0}, "largest_force_left_ev_angstrom": 0.078, "quench_ps": 14.4, "structure_from_learned_potential": {"lattice_angstrom": [[11.229, 0.0, 0.0], [0.0, 11.229, 0.0], [0.0, 0.0, 33.76]], "sites_fractional": [["Ge", 0.0018, 0.9725, 0.4289], ["Ge", 0.2762, 0.2739, 0.4089], ["Ge", 0.0046, 0.5176, 0.4106], ["Ge", 0.2248, 0.7101, 0.4113], ["Ge", 0.5108, 0.0194, 0.4138], ["Ge", 0.723, 0.2325, 0.4137], ["Ge", 0.4953, 0.4718, 0.4123], ["Ge", 0.7799, 0.7653, 0.4183], ["Ge", 0.3779, 0.1258, 0.3691], ["Ge", 0.3772, 0.6124, 0.3723], ["Ge", 0.8829, 0.1126, 0.3815], ["Ge", 0.8751, 0.6343, 0.3691], ["Si", 0.1238, 0.3787, 0.3728], ["Si", 0.1278, 0.8762, 0.3771], ["Si", 0.6285, 0.3704, 0.3684], ["Si", 0.6307, 0.8735, 0.3785], ["Si", 0.2475, 0.9966, 0.3338], ["Si", 0.2478, 0.4958, 0.3316], ["Si", 0.7511, 0.998, 0.3361], ["Si", 0.7513, 0.5015, 0.332], ["Ge", 0.9974, 0.2461, 0.3356], ["Ge", 0.0068, 0.7585, 0.3319], ["Ge", 0.5021, 0.2511, 0.3293], ["Ge", 0.5033, 0.7522, 0.3353], ["Ge", 0.1264, 0.1236, 0.291], ["Ge", 0.3736, 0.3764, 0.291], ["Ge", 0.1264, 0.6236, 0.291], ["Ge", 0.3736, 0.8764, 0.291], ["Ge", 0.6264, 0.1236, 0.291], ["Ge", 0.8736, 0.3764, 0.291], ["Ge", 0.6264, 0.6236, 0.291], ["Ge", 0.8736, 0.8764, 0.291], ["Ge", 0.0014, 0.9986, 0.2485], ["Ge", 0.2486, 0.2514, 0.2485], ["Ge", 0.0014, 0.4986, 0.2485], ["Ge", 0.2486, 0.7514, 0.2485], ["Ge", 0.5014, 0.9986, 0.2485], ["Ge", 0.7486, 0.2514, 0.2485], ["Ge", 0.5014, 0.4986, 0.2485], ["Ge", 0.7486, 0.7514, 0.2485], ["Ge", 0.3736, 0.1236, 0.207], ["Ge", 0.3736, 0.6236, 0.207], ["Ge", 0.8736, 0.1236, 0.207], ["Ge", 0.8736, 0.6236, 0.207], ["Si", 0.1264, 0.3764, 0.207], ["Si", 0.1264, 0.8764, 0.207], ["Si", 0.6264, 0.3764, 0.207], ["Si", 0.6264, 0.8764, 0.207], ["Si", 0.2486, 0.9986, 0.1663], ["Si", 0.2486, 0.4986, 0.1663], ["Si", 0.7486, 0.9986, 0.1663], ["Si", 0.7486, 0.4986, 0.1663], ["Ge", 0.0014, 0.2514, 0.1663], ["Ge", 0.0014, 0.7514, 0.1663], ["Ge", 0.5014, 0.2514, 0.1663], ["Ge", 0.5014, 0.7514, 0.1663], ["Ge", 0.1264, 0.1236, 0.1247], ["Ge", 0.3736, 0.3764, 0.1247], ["Ge", 0.1264, 0.6236, 0.1247], ["Ge", 0.3736, 0.8764, 0.1247], ["Ge", 0.6264, 0.1236, 0.1247], ["Ge", 0.8736, 0.3764, 0.1247], ["Ge", 0.6264, 0.6236, 0.1247], ["Ge", 0.8736, 0.8764, 0.1247], ["Ge", 0.0045, 0.999, 0.0816], ["Ge", 0.2497, 0.25, 0.0804], ["Ge", 0.0024, 0.5029, 0.0828], ["Ge", 0.2435, 0.7532, 0.0808], ["Ge", 0.4949, 0.0061, 0.0812], ["Ge", 0.7459, 0.2538, 0.0816], ["Ge", 0.5012, 0.5028, 0.0815], ["Ge", 0.7425, 0.7507, 0.0828], ["Ge", 0.3646, 0.1193, 0.0348], ["Ge", 0.3659, 0.6196, 0.0399], ["Ge", 0.8721, 0.1241, 0.0418], ["Ge", 0.8682, 0.6219, 0.043], ["Si", 0.1335, 0.3882, 0.0412], ["Si", 0.1363, 0.8898, 0.038], ["Si", 0.6331, 0.3891, 0.04], ["Si", 0.6175, 0.8771, 0.0424], ["Si", 0.2754, 0.9824, 0.9822], ["Si", 0.2743, 0.4783, 0.9951], ["Si", 0.7668, 0.9731, 0.0059], ["Si", 0.7805, 0.4834, 0.9971], ["Ge", 0.9866, 0.2782, 0.0058], ["Ge", 0.978, 0.7724, 0.0067], ["Ge", 0.4901, 0.2788, 0.0011], ["Ge", 0.4673, 0.7706, 0.0015], ["O", 0.5482, 0.4861, 0.913], ["O", 0.6417, 0.0727, 0.8157], ["O", 0.7526, 0.9401, 0.5938], ["O", 0.151, 0.0071, 0.9565], ["O", 0.7041, 0.1641, 0.5402], ["O", 0.4009, 0.3015, 0.8125], ["O", 0.3749, 0.0882, 0.8407], ["O", 0.9907, 0.6944, 0.9605], ["O", 0.3274, 0.882, 0.8802], ["O", 0.5785, 0.5055, 0.4541], ["O", 0.9051, 0.1347, 0.8254], ["Ta", 0.7499, 0.4936, 0.469], ["Ta", 0.5232, 0.5072, 0.6918], ["O", 0.5555, 0.6731, 0.68], ["O", 0.9578, 0.0113, 0.667], ["Ta", 0.2182, 0.6013, 0.8029], ["O", 0.8312, 0.4632, 0.7689], ["Ta", 0.9419, 0.767, 0.7783], ["O", 0.041, 0.4937, 0.7171], ["O", 0.6367, 0.1624, 0.6202], ["O", 0.8773, 0.3799, 0.9868], ["O", 0.6499, 0.786, 0.7511], ["O", 0.4537, 0.1814, 0.5002], ["O", 0.8098, 0.8889, 0.8027], ["O", 0.1641, 0.7366, 0.5719], ["Ta", 0.9008, 0.6619, 0.9143], ["O", 0.0691, 0.2393, 0.9624], ["Ta", 0.0735, 0.9439, 0.7044], ["Ta", 0.301, 0.8533, 0.5727], ["O", 0.3659, 0.1342, 0.6491], ["O", 0.7845, 0.2806, 0.7133], ["O", 0.4079, 0.2411, 0.5861], ["Ta", 0.7312, 0.0609, 0.9139], ["Ta", 0.6244, 0.6463, 0.9171], ["O", 0.898, 0.0992, 0.9273], ["O", 0.1745, 0.9753, 0.5809], ["O", 0.385, 0.37, 0.4295], ["O", 0.2096, 0.6504, 0.8659], ["O", 0.7597, 0.8022, 0.6711], ["O", 0.5227, 0.2197, 0.6951], ["O", 0.551, 0.7073, 0.8737], ["Ta", 0.7149, 0.6958, 0.7112], ["O", 0.495, 0.8872, 0.8003], ["O", 0.3993, 0.8395, 0.718], ["O", 0.2968, 0.7593, 0.8], ["O", 0.6279, 0.5584, 0.8001], ["O", 0.1472, 0.1904, 0.6182], ["O", 0.0532, 0.9926, 0.8792], ["O", 0.1077, 0.4639, 0.8266], ["O", 0.6133, 0.1263, 0.4355], ["Ta", 0.9253, 0.3794, 0.7328], ["O", 0.2984, 0.9445, 0.5151], ["Ta", 0.0146, 0.1665, 0.6519], ["Ta", 0.4108, 0.8281, 0.486], ["O", 0.9837, 0.7584, 0.882], ["O", 0.9921, 0.2922, 0.6852], ["O", 0.9251, 0.0581, 0.5515], ["Mg", 0.4234, 0.7712, 0.8434], ["O", 0.2333, 0.1917, 0.4513], ["O", 0.2461, 0.5281, 0.7545], ["Mg", 0.3106, 0.1635, 0.705], ["O", 0.3893, 0.0697, 0.7537], ["O", 0.358, 0.5712, 0.6866], ["Ta", 0.0683, 0.1234, 0.9223], ["Ta", 0.8018, 0.7953, 0.6168], ["O", 0.304, 0.78, 0.6261], ["O", 0.7644, 0.6615, 0.4558], ["O", 0.0336, 0.8753, 0.8151], ["Ta", 0.5754, 0.3259, 0.9034], ["Ta", 0.7747, 0.5191, 0.8235], ["O", 0.612, 0.2628, 0.7755], ["O", 0.7458, 0.5493, 0.9566], ["O", 0.7938, 0.9535, 0.8771], ["O", 0.3073, 0.7399, 0.4548], ["O", 0.9986, 0.2913, 0.7709], ["Ta", 0.652, 0.197, 0.7275], ["Ta", 0.288, 0.2387, 0.8535], ["O", 0.2288, 0.1546, 0.5381], ["Ta", 0.2061, 0.4878, 0.6996], ["O", 0.1235, 0.8148, 0.6735], ["O", 0.4051, 0.7635, 0.5391], ["Mg", 0.1426, 0.8327, 0.8672], ["O", 0.7723, 0.5654, 0.8788], ["O", 0.5308, 0.7115, 0.9576], ["Ta", 0.1295, 0.7146, 0.6259], ["Ta", 0.2848, 0.1189, 0.5944], ["O", 0.5647, 0.0141, 0.8983], ["Mg", 0.0781, 0.0246, 0.5312], ["O", 0.8682, 0.6856, 0.7335], ["O", 0.8576, 0.3657, 0.8355], ["O", 0.5242, 0.4039, 0.6483], ["O", 0.6975, 0.0264, 0.9672], ["Ta", 0.3471, 0.9054, 0.7624], ["O", 0.7266, 0.31, 0.4595], ["Ta", 0.926, 0.9804, 0.8429], ["O", 0.3757, 0.3816, 0.9833], ["O", 0.443, 0.2414, 0.8903], ["Ta", 0.3973, 0.0259, 0.8957], ["O", 0.009, 0.5158, 0.9036], ["O", 0.9641, 0.737, 0.6171], ["O", 0.3347, 0.8481, 0.9848], ["O", 0.5596, 0.8181, 0.4698], ["Ta", 0.5025, 0.4382, 0.8003], ["O", 0.7571, 0.4884, 0.5199], ["O", 0.0719, 0.0048, 0.4729], ["O", 0.1673, 0.2209, 0.8166], ["O", 0.2568, 0.3372, 0.6968], ["O", 0.1477, 0.0947, 0.6939], ["O", 0.1544, 0.5643, 0.648], ["O", 0.1877, 0.9257, 0.7481], ["O", 0.4875, 0.4467, 0.7435], ["Ta", 0.6548, 0.9348, 0.7847], ["Mg", 0.7364, 0.2268, 0.83], ["Ta", 0.501, 0.2352, 0.6333], ["O", 0.2232, 0.5328, 0.9525], ["O", 0.3853, 0.5417, 0.8184], ["O", 0.0815, 0.6754, 0.7804], ["O", 0.3747, 0.0409, 0.9508], ["O", 0.6727, 0.0315, 0.738], ["O", 0.9536, 0.8984, 0.7398], ["O", 0.8814, 0.8716, 0.4378], ["Mg", 0.3984, 0.7421, 0.6719], ["O", 0.2377, 0.1332, 0.8962], ["Mg", 0.4795, 0.1448, 0.7991], ["O", 0.113, 0.6165, 0.4315], ["Ta", 0.7939, 0.1008, 0.5792], ["O", 0.8686, 0.8812, 0.9915], ["O", 0.76, 0.7531, 0.9215], ["Ta", 0.3155, 0.1096, 0.4918], ["O", 0.0439, 0.2536, 0.8811], ["O", 0.4029, 0.9867, 0.4527], ["Ta", 0.1713, 0.5196, 0.8994], ["O", 0.6894, 0.5247, 0.7063], ["O", 0.8596, 0.6584, 0.8131], ["O", 0.3958, 0.9858, 0.5893], ["O", 0.7129, 0.6845, 0.5976], ["Mg", 0.623, 0.2073, 0.4937], ["O", 0.7101, 0.215, 0.8901], ["O", 0.6159, 0.3748, 0.8434], ["O", 0.8873, 0.1944, 0.6172], ["O", 0.5788, 0.267, 0.956], ["O", 0.9108, 0.4574, 0.4465], ["Ta", 0.0223, 0.3143, 0.8294], ["O", 0.2577, 0.388, 0.8823]]}, "structure_after_r2scan": {"lattice_angstrom": [[11.229, 0.0, 0.0], [0.0, 11.229, 0.0], [0.0, 0.0, 33.76]], "sites_fractional": [["Ge", 0.0003, 0.9717, 0.4271], ["Ge", 0.2775, 0.2771, 0.4079], ["Ge", 0.0049, 0.5189, 0.411], ["Ge", 0.2237, 0.7095, 0.4105], ["Ge", 0.5121, 0.023, 0.4122], ["Ge", 0.7233, 0.2344, 0.413], ["Ge", 0.4951, 0.4716, 0.4119], ["Ge", 0.7798, 0.7658, 0.4186], ["Ge", 0.3767, 0.1276, 0.3685], ["Ge", 0.3768, 0.6125, 0.3725], ["Ge", 0.8833, 0.115, 0.382], ["Ge", 0.8742, 0.6343, 0.3697], ["Si", 0.1239, 0.3807, 0.3733], ["Si", 0.1283, 0.8754, 0.3771], ["Si", 0.6285, 0.3717, 0.3684], ["Si", 0.6311, 0.8734, 0.3791], ["Si", 0.2471, 0.9963, 0.3331], ["Si", 0.2484, 0.4963, 0.3313], ["Si", 0.7515, 0.9986, 0.3361], ["Si", 0.7519, 0.502, 0.3315], ["Ge", 0.9985, 0.2473, 0.3353], ["Ge", 0.0066, 0.7577, 0.3316], ["Ge", 0.503, 0.252, 0.3288], ["Ge", 0.5035, 0.7526, 0.335], ["Ge", 0.1264, 0.1236, 0.291], ["Ge", 0.3736, 0.3764, 0.291], ["Ge", 0.1264, 0.6236, 0.291], ["Ge", 0.3736, 0.8764, 0.291], ["Ge", 0.6264, 0.1236, 0.291], ["Ge", 0.8736, 0.3764, 0.291], ["Ge", 0.6264, 0.6236, 0.291], ["Ge", 0.8736, 0.8764, 0.291], ["Ge", 0.0014, 0.9986, 0.2485], ["Ge", 0.2486, 0.2514, 0.2485], ["Ge", 0.0014, 0.4986, 0.2485], ["Ge", 0.2486, 0.7514, 0.2485], ["Ge", 0.5014, 0.9986, 0.2485], ["Ge", 0.7486, 0.2514, 0.2485], ["Ge", 0.5014, 0.4986, 0.2485], ["Ge", 0.7486, 0.7514, 0.2485], ["Ge", 0.3736, 0.1236, 0.207], ["Ge", 0.3736, 0.6236, 0.207], ["Ge", 0.8736, 0.1236, 0.207], ["Ge", 0.8736, 0.6236, 0.207], ["Si", 0.1264, 0.3764, 0.207], ["Si", 0.1264, 0.8764, 0.207], ["Si", 0.6264, 0.3764, 0.207], ["Si", 0.6264, 0.8764, 0.207], ["Si", 0.2486, 0.9986, 0.1663], ["Si", 0.2486, 0.4986, 0.1663], ["Si", 0.7486, 0.9986, 0.1663], ["Si", 0.7486, 0.4986, 0.1663], ["Ge", 0.0014, 0.2514, 0.1663], ["Ge", 0.0014, 0.7514, 0.1663], ["Ge", 0.5014, 0.2514, 0.1663], ["Ge", 0.5014, 0.7514, 0.1663], ["Ge", 0.1264, 0.1236, 0.1247], ["Ge", 0.3736, 0.3764, 0.1247], ["Ge", 0.1264, 0.6236, 0.1247], ["Ge", 0.3736, 0.8764, 0.1247], ["Ge", 0.6264, 0.1236, 0.1247], ["Ge", 0.8736, 0.3764, 0.1247], ["Ge", 0.6264, 0.6236, 0.1247], ["Ge", 0.8736, 0.8764, 0.1247], ["Ge", 0.0034, 0.9989, 0.0816], ["Ge", 0.25, 0.2494, 0.0805], ["Ge", 0.0015, 0.5029, 0.0832], ["Ge", 0.243, 0.7532, 0.0813], ["Ge", 0.4941, 0.006, 0.0814], ["Ge", 0.7455, 0.2539, 0.082], ["Ge", 0.5007, 0.5021, 0.0822], ["Ge", 0.7429, 0.7496, 0.0831], ["Ge", 0.364, 0.1184, 0.0341], ["Ge", 0.365, 0.6185, 0.0405], ["Ge", 0.8701, 0.1234, 0.0414], ["Ge", 0.8668, 0.6203, 0.0427], ["Si", 0.131, 0.3862, 0.0413], ["Si", 0.1341, 0.887, 0.0377], ["Si", 0.6314, 0.3883, 0.0402], ["Si", 0.6168, 0.8754, 0.0429], ["Si", 0.2693, 0.9777, 0.9856], ["Si", 0.2721, 0.4767, 0.9966], ["Si", 0.7656, 0.9705, 0.0065], ["Si", 0.7766, 0.4816, 0.9978], ["Ge", 0.9835, 0.2777, 0.0062], ["Ge", 0.9766, 0.7702, 0.0071], ["Ge", 0.4877, 0.2786, 0.0025], ["Ge", 0.4681, 0.768, 0.0027], ["O", 0.5445, 0.4811, 0.9116], ["O", 0.6383, 0.0748, 0.8143], ["O", 0.7426, 0.9432, 0.5932], ["O", 0.1461, 0.0067, 0.9577], ["O", 0.6922, 0.1662, 0.5392], ["O", 0.393, 0.2988, 0.8142], ["O", 0.3652, 0.0844, 0.8411], ["O", 0.9864, 0.694, 0.9599], ["O", 0.3219, 0.8789, 0.8806], ["O", 0.5788, 0.5068, 0.4539], ["O", 0.9009, 0.1317, 0.8264], ["Ta", 0.75, 0.4955, 0.4691], ["Ta", 0.5138, 0.5099, 0.6897], ["O", 0.5478, 0.6767, 0.6786], ["O", 0.9561, 0.9977, 0.664], ["Ta", 0.2133, 0.5975, 0.8027], ["O", 0.8176, 0.4557, 0.7692], ["Ta", 0.9327, 0.7614, 0.778], ["O", 0.0303, 0.4858, 0.7155], ["O", 0.6242, 0.1642, 0.6194], ["O", 0.8734, 0.3781, 0.9872], ["O", 0.6448, 0.7877, 0.7494], ["O", 0.4458, 0.1831, 0.4997], ["O", 0.8034, 0.8877, 0.8018], ["O", 0.1672, 0.7304, 0.5696], ["Ta", 0.8966, 0.6591, 0.9143], ["O", 0.0609, 0.238, 0.9614], ["Ta", 0.0706, 0.9361, 0.7036], ["Ta", 0.2982, 0.8503, 0.5684], ["O", 0.3526, 0.1359, 0.6467], ["O", 0.7684, 0.2776, 0.7141], ["O", 0.3953, 0.2396, 0.5839], ["Ta", 0.7271, 0.0553, 0.9143], ["Ta", 0.6198, 0.642, 0.9172], ["O", 0.8937, 0.0929, 0.9267], ["O", 0.1669, 0.9702, 0.5777], ["O", 0.3877, 0.3677, 0.4302], ["O", 0.2049, 0.6459, 0.8661], ["O", 0.7599, 0.8042, 0.6703], ["O", 0.5043, 0.2198, 0.6932], ["O", 0.5444, 0.7051, 0.8745], ["Ta", 0.7086, 0.6971, 0.7091], ["O", 0.4909, 0.8864, 0.8008], ["O", 0.3921, 0.8369, 0.7188], ["O", 0.291, 0.7573, 0.801], ["O", 0.616, 0.5557, 0.8007], ["O", 0.1334, 0.1821, 0.6165], ["O", 0.0494, 0.9882, 0.8792], ["O", 0.1055, 0.4599, 0.826], ["O", 0.6123, 0.1296, 0.4352], ["Ta", 0.9129, 0.3741, 0.7321], ["O", 0.3003, 0.9418, 0.5139], ["Ta", 0.0042, 0.1571, 0.6512], ["Ta", 0.4152, 0.8281, 0.4835], ["O", 0.9783, 0.7552, 0.8813], ["O", 0.9798, 0.2761, 0.6874], ["O", 0.9172, 0.0642, 0.5517], ["Mg", 0.4197, 0.7723, 0.8438], ["O", 0.2311, 0.1923, 0.4498], ["O", 0.2353, 0.5323, 0.7526], ["Mg", 0.3018, 0.1638, 0.7029], ["O", 0.3826, 0.0671, 0.7538], ["O", 0.3491, 0.5745, 0.6854], ["Ta", 0.0654, 0.1185, 0.9232], ["Ta", 0.8038, 0.8016, 0.6159], ["O", 0.3008, 0.781, 0.624], ["O", 0.7652, 0.6641, 0.4573], ["O", 0.0251, 0.8711, 0.8147], ["Ta", 0.5707, 0.3202, 0.9038], ["Ta", 0.7638, 0.5131, 0.8237], ["O", 0.5869, 0.2628, 0.7725], ["O", 0.742, 0.5455, 0.9566], ["O", 0.7879, 0.948, 0.8768], ["O", 0.3082, 0.7406, 0.4541], ["O", 0.986, 0.2887, 0.771], ["Ta", 0.6333, 0.1943, 0.7256], ["Ta", 0.2788, 0.2352, 0.854], ["O", 0.22, 0.1506, 0.536], ["Ta", 0.1964, 0.489, 0.6981], ["O", 0.1299, 0.8082, 0.6741], ["O", 0.4103, 0.7644, 0.5375], ["Mg", 0.1386, 0.8282, 0.8668], ["O", 0.7666, 0.5624, 0.8785], ["O", 0.5279, 0.7052, 0.9581], ["Ta", 0.1313, 0.715, 0.6239], ["Ta", 0.2735, 0.1143, 0.5918], ["O", 0.5596, 0.0112, 0.8985], ["Mg", 0.0685, 0.0311, 0.5287], ["O", 0.8596, 0.679, 0.7331], ["O", 0.8551, 0.3648, 0.8365], ["O", 0.5116, 0.4059, 0.6462], ["O", 0.6951, 0.0223, 0.9675], ["Ta", 0.3399, 0.9036, 0.7629], ["O", 0.7263, 0.3117, 0.4591], ["Ta", 0.9212, 0.976, 0.8433], ["O", 0.3726, 0.3798, 0.9844], ["O", 0.4382, 0.2355, 0.8903], ["Ta", 0.3914, 0.0227, 0.8968], ["O", 0.0063, 0.5129, 0.9041], ["O", 0.9683, 0.7523, 0.6159], ["O", 0.3361, 0.8452, 0.9863], ["O", 0.5626, 0.8177, 0.4661], ["Ta", 0.4971, 0.4307, 0.7981], ["O", 0.7535, 0.4857, 0.5201], ["O", 0.0715, 0.0055, 0.4715], ["O", 0.1624, 0.2169, 0.8155], ["O", 0.2472, 0.3389, 0.6952], ["O", 0.1406, 0.0888, 0.6934], ["O", 0.1456, 0.5636, 0.6465], ["O", 0.181, 0.9222, 0.7488], ["O", 0.4787, 0.4498, 0.7417], ["Ta", 0.6486, 0.9342, 0.784], ["Mg", 0.7363, 0.2234, 0.8317], ["Ta", 0.4873, 0.238, 0.6308], ["O", 0.2204, 0.532, 0.9538], ["O", 0.3759, 0.5326, 0.8162], ["O", 0.072, 0.671, 0.7819], ["O", 0.3671, 0.0341, 0.9513], ["O", 0.6583, 0.0303, 0.737], ["O", 0.9491, 0.8895, 0.7382], ["O", 0.8815, 0.8718, 0.4384], ["Mg", 0.3902, 0.7457, 0.6711], ["O", 0.2334, 0.1305, 0.8977], ["Mg", 0.4708, 0.1418, 0.8], ["O", 0.1104, 0.6208, 0.4321], ["Ta", 0.7825, 0.1032, 0.578], ["O", 0.8678, 0.8797, 0.9919], ["O", 0.7556, 0.7496, 0.9218], ["Ta", 0.3109, 0.1078, 0.4894], ["O", 0.0438, 0.2488, 0.8802], ["O", 0.4049, 0.988, 0.452], ["Ta", 0.1686, 0.517, 0.9006], ["O", 0.6804, 0.5258, 0.704], ["O", 0.8479, 0.6542, 0.8123], ["O", 0.3859, 0.9838, 0.5893], ["O", 0.7217, 0.6842, 0.5982], ["Mg", 0.6147, 0.2135, 0.4915], ["O", 0.7059, 0.21, 0.8909], ["O", 0.6155, 0.3684, 0.8413], ["O", 0.8732, 0.1902, 0.6188], ["O", 0.5727, 0.2646, 0.956], ["O", 0.9121, 0.4603, 0.4478], ["Ta", 0.0183, 0.3109, 0.829], ["O", 0.2528, 0.3841, 0.8835]]}, "definitions": "The barrier for holes is the channel's valence edge less the insulator's, and that for electrons is the insulator's conduction edge less the channel's. By our own rule, the glass's valence edge passes over one filled level for every 20 anions, which in oxides usually puts it 0.2 to 0.7 eV under the highest, and with nitrogen can put it further. Its conduction edge passes over up to as many empty levels that are spread over fewer than ten atoms.", "run_times": ["r²SCAN and HSE06 on the channel's crystal in our DFT code (8 atoms): 227 s on 16 vCPUs (AMD EPYC).", "melt, quench and vibrations of the glass with PET-MAD, 6 runs (96 atoms): 1,979 to 2,067 s each on 4 vCPUs (AMD EPYC).", "r²SCAN relaxation of the glass in our DFT code, 6 runs (96 atoms): 147 to 316 s each on 16 vCPUs (AMD EPYC).", "levels of the glass in our DFT code, once with HSE06 and twice with dielectric-dependent PBE0, 6 runs (96 atoms): 260 to 437 s each on 16 vCPUs (AMD EPYC, Intel Xeon).", "melt and quench of the insulator on the channel with PET-MAD, 10 runs (232 atoms): 490 to 1,484 s each on 16 vCPUs (AMD EPYC, Intel Xeon).", "r²SCAN relaxation of the stack in our DFT code, 10 runs (232 atoms): 252 to 480 s each on 16 vCPUs (AMD EPYC, Intel Xeon)."]}